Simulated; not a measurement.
{"formula": "Eu(CO3)F", "space_group": "C2", "property": "relaxed structure and formation energy", "method": {"name": "r²SCAN", "program": "dft", "known_error": "On oxides and halides in our tests, it missed measured formation enthalpies by 0.07 eV per atom and volumes by 1% on average. Its competing phases and elements may have used any of our builds. Put on one zero, their energies agreed within 0.13 meV per atom in nine of ten, but about one magnetic run in fifty ended in another state."}, "notes": ["A learned potential took the relaxation's first steps, and DFT finished it. No distortion of lower symmetry was looked for, except any that an order of spins or orbitals brings, so the crystal may be unstable against one.", "The hull is built from a list of measured and predicted phases of these elements, in the same method. Most of those were relaxed by a learned potential and then loosely by DFT, which in a few left the potential's cell as it was.", "A label such as Eu1 counts that element's sites, in the structure's order.", "r²SCAN puts Eu's filled 4f levels too high, which narrows the gap of a compound of divalent Eu or closes it, and its volume can be 5% too small. It also binds trivalent Eu too weakly, by about 0.6 eV for each Eu atom beyond its usual error, in our test against measurement.", "Beside the open 4f shell of trivalent Ce, Eu or Yb, the gap in r²SCAN usually opens at the 4f levels, and was 4 to 8 times too narrow in our tests on five oxides.", "r²SCAN can choose the wrong magnetic order, or give one to a crystal that really has none."], "caution": "Some of these results are doubtful; see the notes after them.", "structure": {"cell": {"a": 15.547, "b": 7.04, "c": 9.681, "beta": 128.35}, "sites": [["Eu", "4c", 0.0001, 0, 0.2515], ["Eu", "4c", 0.1635, 0.5082, 0.4276], ["Eu", "4c", 0.1639, 0.5082, 0.9293], ["C", "2a", 0, 0.2711, 0], ["C", "2b", 0, 0.2651, 0.5], ["C", "4c", 0.1999, 0.8725, 0.6997], ["C", "4c", 0.2007, 0.8713, 0.2007], ["O", "2a", 0, 0.0878, 0], ["O", "2b", 0, 0.0819, 0.5], ["O", "4c", 0.0027, 0.3502, 0.3868], ["O", "4c", 0.0026, 0.3573, 0.8869], ["O", "4c", 0.1488, 0.8189, 0.5414], ["O", "4c", 0.1498, 0.8182, 0.0423], ["O", "4c", 0.1655, 0.8391, 0.2879], ["O", "4c", 0.1649, 0.8411, 0.7875], ["O", "4c", 0.2079, 0.4621, 0.72], ["O", "4c", 0.2087, 0.4629, 0.2214], ["F", "4c", 0.0004, 0.6706, 0.7488], ["F", "4c", 0.167, 0.1719, 0.4159], ["F", "4c", 0.1668, 0.1721, 0.9182]], "relaxed_in": "r²SCAN", "before_relaxation": {"source": "a guess, made by putting other elements into another crystal's structure, and relaxing or resizing it with learned potentials", "space_group": "P-62m", "cell": {"a": 7.035, "c": 4.834}, "sites": [["Eu", "3f", 0.329, 0, 0], ["C", "3g", 0.596, 0, 0.5], ["O", "3g", 0.4119, 0, 0.5], ["O", "6i", 0.6819, 0, 0.2668], ["F", "1a", 0, 0, 0], ["F", "2c", "1/3", "2/3", 0]]}}, "values": {"formation_energy_eV_per_atom": -2.601, "energy_above_hull_meV_per_atom": 0, "cohesive_energy_eV_per_atom": 5.8, "band_gap_eV": 0.17, "density_g_per_cm3": 5.54, "volume_Å3_per_atom": 11.54, "magnetic_order": "ferromagnetic", "kind_of_order_is_decided_in_this_method": false, "net_moment_μB_per_formula_unit": 6.0, "dimensions_of_bonding": 3, "is_polar": true, "nearest_neighbours_Å": {"C–O": 1.27, "Eu–F": 2.3}, "neighbours": {"Eu1": "3 F (1 at 2.32 and 2 at 2.37 Å) and 8 O at 2.47 to 2.84 Å", "Eu2 and Eu3": "3 F at 2.30 to 2.37 Å and 7 O at 2.48 to 2.73 Å [1 more O at 3.04 to 3.05 Å]", "C1, C2, C3 and C4": "3 O at 1.27 to 1.29 Å", "O1, O2, O5, O6, O9 and O10": "1 C at 1.27 to 1.29 Å and 2 Eu at 2.47 to 2.63 Å", "O3, O4, O7 and O8": "1 C at 1.27 to 1.28 Å and 3 Eu at 2.51 to 2.84 Å", "F1": "3 Eu (1 at 2.30, 1 at 2.31 and 1 at 2.32 Å)", "F2 and F3": "3 Eu at 2.37 Å"}, "shortest_distances_of_other_pairs_Å": {"Eu–C": 2.98, "Eu–Eu": 4.0}, "lowest_mixture_of_other_formulas": [{"formula": "Eu2(CO3)3", "space_group": "C2", "share_of_atoms": 0.778, "formation_energy_eV_per_atom": -2.18, "structure_is_by_analogy": true}, {"formula": "EuF3", "space_group": "Pnma", "share_of_atoms": 0.222, "formation_energy_eV_per_atom": -3.992, "structure_is_from": "the Materials Project"}], "energy_above_that_mixture_meV_per_atom": -18}, "notes_on_the_results": {"notes": ["Opposed spins lay about as low or lower in the rougher runs, and that order may not have been relaxed in the structure by which parallel spins then gained, so the kind of order isn't decided.", "The crystal's relaxation began in space group P-62m with 18 atoms in the primitive cell, and didn't keep that symmetry.", "Through its 8 O and 3 F, Eu1 shares faces with 4 Eu, edges with 2 Eu and 2 C, and corners with 2 Eu and 4 C. Through their 7 O and 3 F, Eu2 and Eu3 each share faces with 3 Eu, edges with 3 Eu and 1 C, and corners with 2 Eu and 5 C. Through their 3 O, C1 and C2 each share edges with 2 Eu, and corners with 4 Eu. Through their 3 O, C3 and C4 each share an edge with 1 Eu, and corners with 5 Eu.", "The formation energy is relative to distorted bcc Eu (antiferromagnetic in r²SCAN), graphite, O₂ molecules and F₂ molecules.", "Another structure of this formula, one built by analogy with a form of LaCO₃F, in space group P-62m, lies 16 meV per atom above the crystal.", "Its Eu has a moment of about 6 μB, which marks it as trivalent, or nearly so. The real trivalent ion has no moment in its ground state, since its orbital moment, which is left out here, cancels its spin. r²SCAN also puts its one empty majority-spin 4f level at or just above the Fermi level, which closes any real gap or makes it far too narrow.", "Whether the band gap is direct is left open, since the calculated cell is nearly 2 copies of a smaller one, whose bands it folds together."]}, "run_times": {"relaxation_and_ground_state": ["The learned potential PET-OMat, first guess at the structure, which DFT may not use (18 atoms): 8 s on 4 vCPUs (AMD EPYC).", "r²SCAN single point, 4 runs (18 atoms, spin-polarised): from 1.7 min (80 k-points) to 2.3 min (252 k-points, light settings) on 4 vCPUs (Intel Xeon), summing to 7.9 min.", "r²SCAN single point, 14 runs (spin-polarised): from 36 s (36 atoms, 100 k-points, light settings) to 8.3 min (36 atoms, 210 k-points) on 16 vCPUs, summing to 43 min.", "r²SCAN relaxation (18 atoms, 216 k-points, spin-polarised, 8 steps): 4.6 min on 16 vCPUs (Intel Xeon).", "r²SCAN single point, 6 runs (spin-polarised): from 83 s (36 atoms, 96 k-points) to 5.6 min (72 atoms, 96 k-points, light settings) on 16 vCPUs (Intel Xeon), summing to 21 min.", "r²SCAN relaxation, 3 runs (72 atoms, spin-polarised): from 2.5 min (24 k-points, 7 steps) to 11 min (48 k-points, 5 steps) on 16 vCPUs (Intel Xeon), summing to 19 min.", "r²SCAN single point with band energies, 2 runs (36 atoms, 96 k-points, spin-polarised): 94 s (bands at 19 k-points) and 4.1 min (bands at 104 k-points) on 16 vCPUs (Intel Xeon).", "Together these used 25 vCPU-hours."]}}